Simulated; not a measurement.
{"formula": "Ba3Pt2Sb4", "space_group": "C2/m", "property": "orbital make-up of the electronic states", "method": {"name": "r²SCAN+rVV10, with Löwdin's projections of the states", "program": "our DFT code", "known_error": "In our tests on 61 crystals, our DFT code and VASP agreed within 0.05 eV on a centre and 1 point on a share nine times in ten, but another choice of orbitals often changes a share by 10 to 60% of itself, and typically moves a centre by 0.1 eV, or by 0.3 for an early metal's d and 0.7 for a metal's p."}, "notes": ["Our DFT code projects the states on free atoms' orbitals, made orthogonal by Löwdin's method, and our own script averages over energy, so counts and shares are approximate.", "A shell's centre is the mean energy of the middle 80% of its filled states, over all its element's atoms, and its marks are the means around their 10% and 90% points. Its count includes its share of the bonds, so a formally empty shell has one too.", "Energies are from the Fermi level, and states are counted down to −12 eV, or −17 for Ba 5p, Sb 5s and Sb 5p. A shell may have gaps between its marks, so its centre is a mean and needn't be a level. Weight in a distant band can pull a mark far out, and the centre too.", "Densities of states are of both spins, and are converged to about 5%, except beside narrow peaks and in dips. Those at the Fermi level are averaged over about 0.1 eV, so beside a steep edge they take in its tail.", "The rest of the states lies in shells that aren't named, such as most elements' outer s, or in no orbital, as between the atoms. Most metals' empty p shells aren't projected on, so their neighbours' counts and shares take in part of that weight.", "The empty d shell of Ba is projected on for the shares, and not for the counts.", "The d shell of Ba is wide enough to take in part of the neighbours' states, so its weight at the Fermi level can be too high.", "These states are calculated without spin–orbit coupling, which would split Ba 5p, Pt 5d and Sb 5p."], "caution": "The crystal's structure or ground state is in some doubt; see the notes after the results.", "values": {"filled_shells": {"Ba 5p": {"electrons_per_atom": 6.0, "centre_eV": -13.65, "lower_mark_eV": -13.9, "upper_mark_eV": -13.1}, "Pt 5d": {"electrons_per_atom": 9.3, "centre_eV": -2.97, "lower_mark_eV": -4.4, "upper_mark_eV": -1.5}, "Sb 5s": {"electrons_per_atom": 1.7, "centre_eV": -9.53, "lower_mark_eV": -11.2, "upper_mark_eV": -4.9}, "Sb 5p": {"electrons_per_atom": 4.0, "centre_eV": -2.86, "lower_mark_eV": -6.0, "upper_mark_eV": -0.7}}, "states_at_the_fermi_level_per_eV_per_atom": 0.27, "mean_states_per_eV_per_atom_in_ranges_from_the_fermi_level": {"−1.5 to 0 eV": 0.58, "−0.3 to 0 eV": 0.42, "0 to 0.3 eV": 0.21, "0 to 1.5 eV": 0.37}, "shares_at_the_fermi_level_percent": {"Sb 5p": 50, "Ba 5d": 22, "Pt 5d": 18, "Sb 5s": 3, "the rest": 7}, "states_at_the_fermi_level_per_eV_per_atom_of_its_element": {"Ba 5d": 0.18, "Pt 5d": 0.22, "Sb 5s": 0.015, "Sb 5p": 0.3}}, "structure": {"cell": {"a": 12.621, "b": 4.75, "c": 9.401, "beta": 97.23}, "sites": [["Ba", "2a", 0, 0, 0], ["Ba", "4i", 0.3357, 0, 0.3398], ["Pt", "4i", 0.3835, 0, 0.7019], ["Sb", "4i", 0.0524, 0, 0.3684], ["Sb", "4i", 0.2945, 0, 0.9361]], "relaxed_in": "r²SCAN+rVV10", "starting_structure": "a calculated one from the Alexandria database"}, "ground_state": {"method": "r²SCAN+rVV10", "program": "our DFT code", "energy_above_hull_meV_per_atom": 23, "magnetic_order": "none"}, "notes_on_the_results": {"notes": ["Within 1.5 eV of the Fermi level the density of states, per eV and atom and averaged over about 0.1 eV, is highest (0.97) at −1.10 eV. It stays above half of that from −2.12 to −0.88 eV, which reaches beyond those 1.5 eV. Within 1.5 eV of the Fermi level it is lowest (0.16) at +0.40 eV.", "The remaining notes are on the crystal's structure and ground state.", "Started from a learned potential's guess instead, DFT relaxes the crystal into another form, with space group C2/m and 31.20 Å³ per atom, which is 4 meV per atom lower."]}, "run_times": {"this_property": ["Our DFT code, r²SCAN+rVV10 single point with density of states, 2 runs (9 atoms, 256 k-points, 1,575-point k-mesh for the density of states): 56 to 59 s each on 16 vCPUs (AMD EPYC).", "Of these, the runs added for the analysis of the shells (methods run: r²SCAN+rVV10) used 16 vCPU-minutes.", "Of these, the runs added for the analysis of the Fermi level (methods run: r²SCAN+rVV10) used 15 vCPU-minutes.", "A calculation may also rest on runs that weren't added for it."]}}